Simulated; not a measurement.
{"series": "Permittivity and gap: perovskite BaTiO₃ with 1 Ca for Ba and 1 M for Ti in 8 formula units, with its cations in a quasi-random order, stress-free", "what_changes": "M", "about": "These values are gathered from the members' own records, and the series may have further members that aren't given here. A pair of members is compared in the methods that have both. The methods disagree on it if two put it in opposite orders, each by more than any stated margin, and it's otherwise too close to tell if one is within that margin. Signs are counted likewise. A percentage is null where the mean size is within the margin. Agreement between methods doesn't show that they're right.", "quantities": [{"quantity": "1000 over the mean static permittivity", "methods_and_checks": ["DFT in VASP at 0 K, in small ordered cells, from structures that the learned potential PET-MAD proposed. Each functional has its own relaxations. A ferroelectric cell's permittivity is that of one frozen domain. So a dopant or strain that makes it more polar can lower it here, and yet raise it at room temperature, by bringing the Curie point nearer. No such permittivity has a check against measurements. Of the checks against measurements that bear on such cells, r²SCAN+rVV10 passed 2 and missed 3, as the members' records say. It missed the check of changes with doping and alloying. A doped cell is one arrangement in one shape of cell, either of which can decide the sign of a change."], "members": [{"member": "Hf", "note": "By formal charges, its ions' shifts give a polarisation in µC/cm² of 22.9 in r²SCAN+rVV10, 23.7 in PBEsol and 21 in the LDA. Its own record lists a doubt.", "r²SCAN+rVV10": 20.0, "PBEsol": 17.0, "LDA": 13.1}, {"member": "Zr", "note": "By formal charges, its ions' shifts give a polarisation in µC/cm² of 23.8 in r²SCAN+rVV10, 24.5 in PBEsol and 21.9 in the LDA. Its own record lists a doubt.", "r²SCAN+rVV10": 20.2, "PBEsol": 17.1, "LDA": 13.5}], "agreement": {"margin": 0.4, "all methods": {"on_each_member's_sign": {"agree": 2, "disagree": 0}, "on_each_pair's_order": {"agree": 0, "disagree": 0, "too_close_to_tell": 1}}, "PBEsol against r²SCAN+rVV10": {"on_each_member's_sign": {"agree": 2, "disagree": 0}, "on_each_pair's_order": {"agree": 0, "disagree": 0, "too_close_to_tell": 1}, "mean_difference": -3.05, "mean_absolute_difference_as_percent_of_the_mean_size": 15.2, "mean_absolute_difference_in_changes_between_members_as_percent_of_their_mean_size": null}, "LDA against r²SCAN+rVV10": {"on_each_member's_sign": {"agree": 2, "disagree": 0}, "on_each_pair's_order": {"agree": 0, "disagree": 0, "too_close_to_tell": 1}, "mean_difference": -6.8, "mean_absolute_difference_as_percent_of_the_mean_size": 33.8, "mean_absolute_difference_in_changes_between_members_as_percent_of_their_mean_size": null}}}, {"quantity": "the permittivity between fields of ±1 MV/cm along the most polarisable axis", "methods_and_checks": ["DFT in VASP at 0 K, in small ordered cells, from structures that the learned potential PET-MAD proposed. Each functional has its own relaxations. Of the checks against measurements that bear on such cells, r²SCAN+rVV10 passed none and missed 1, as the members' records say. A doped cell is one arrangement in one shape of cell, either of which can decide the sign of a change."], "members": [{"member": "Hf", "note": "Its own record lists a doubt.", "r²SCAN+rVV10": 52.9, "PBEsol": 62.1, "LDA": 107.0}, {"member": "Zr", "note": "Its own record lists a doubt.", "r²SCAN+rVV10": 51.8, "PBEsol": 60.6, "LDA": 102.0}], "agreement": {"margin": 1.6, "all methods": {"on_each_member's_sign": {"agree": 2, "disagree": 0}, "on_each_pair's_order": {"agree": 0, "disagree": 0, "too_close_to_tell": 1}}, "PBEsol against r²SCAN+rVV10": {"on_each_member's_sign": {"agree": 2, "disagree": 0}, "on_each_pair's_order": {"agree": 0, "disagree": 0, "too_close_to_tell": 1}, "mean_difference": 9.0, "mean_absolute_difference_as_percent_of_the_mean_size": 17.2, "mean_absolute_difference_in_changes_between_members_as_percent_of_their_mean_size": null}, "LDA against r²SCAN+rVV10": {"on_each_member's_sign": {"agree": 2, "disagree": 0}, "on_each_pair's_order": {"agree": 0, "disagree": 0, "too_close_to_tell": 1}, "mean_difference": 52.2, "mean_absolute_difference_as_percent_of_the_mean_size": 99.6, "mean_absolute_difference_in_changes_between_members_as_percent_of_their_mean_size": null}}}, {"quantity": "the gap, in eV", "methods_and_checks": ["DFT in VASP at 0 K, in small ordered cells, from structures that the learned potential PET-MAD proposed. Each functional has its own relaxations, but for the hybrids and any G₀W₀, which are on the r²SCAN+rVV10 structures. Of the checks against measurements that bear on such cells, HSE06 passed 1 and missed none, as the members' records say. A doped cell is one arrangement in one shape of cell, either of which can decide the sign of a change."], "members": [{"member": "Hf", "note": "Its own record lists a doubt.", "r²SCAN+rVV10": 2.83, "PBEsol": 2.43, "LDA": 2.29, "HSE06": 3.97, "dielectric-dependent hybrid": 4.04}, {"member": "Zr", "note": "Its own record lists a doubt.", "r²SCAN+rVV10": 2.85, "PBEsol": 2.44, "LDA": 2.3, "HSE06": 3.99, "dielectric-dependent hybrid": 4.06}], "agreement": {"margin": 0.02, "all methods": {"on_each_member's_sign": {"agree": 2, "disagree": 0}, "on_each_pair's_order": {"agree": 0, "disagree": 0, "too_close_to_tell": 1}}, "PBEsol against r²SCAN+rVV10": {"on_each_member's_sign": {"agree": 2, "disagree": 0}, "on_each_pair's_order": {"agree": 0, "disagree": 0, "too_close_to_tell": 1}, "mean_difference": -0.405, "mean_absolute_difference_as_percent_of_the_mean_size": 14.3, "mean_absolute_difference_in_changes_between_members_as_percent_of_their_mean_size": 50.0}, "LDA against r²SCAN+rVV10": {"on_each_member's_sign": {"agree": 2, "disagree": 0}, "on_each_pair's_order": {"agree": 0, "disagree": 0, "too_close_to_tell": 1}, "mean_difference": -0.545, "mean_absolute_difference_as_percent_of_the_mean_size": 19.2, "mean_absolute_difference_in_changes_between_members_as_percent_of_their_mean_size": 50.0}, "HSE06 against r²SCAN+rVV10": {"on_each_member's_sign": {"agree": 2, "disagree": 0}, "on_each_pair's_order": {"agree": 0, "disagree": 0, "too_close_to_tell": 1}, "mean_difference": 1.14, "mean_absolute_difference_as_percent_of_the_mean_size": 40.1, "mean_absolute_difference_in_changes_between_members_as_percent_of_their_mean_size": 0.0}, "dielectric-dependent hybrid against r²SCAN+rVV10": {"on_each_member's_sign": {"agree": 2, "disagree": 0}, "on_each_pair's_order": {"agree": 0, "disagree": 0, "too_close_to_tell": 1}, "mean_difference": 1.21, "mean_absolute_difference_as_percent_of_the_mean_size": 42.6, "mean_absolute_difference_in_changes_between_members_as_percent_of_their_mean_size": 0.0}}}]}